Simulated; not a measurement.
{"formula": "SrPdZnSi2", "space_group": "I-4m2", "property": "Bader charges", "method": {"name": "r²SCAN, with Bader's analysis of the density", "program": "our DFT code", "known_error": "In our tests on over 100 crystals, our DFT code's and VASP's mean charges of an element differed by 0.01 e in the median, and by about 0.3 e at most, in perchlorates, where our DFT code's match a calculation with all the electrons."}, "notes": ["A Bader charge is not an oxidation state: in a salt it's usually smaller, and in an alloy it also counts how the atoms share the space.", "Our own script averages the atoms' charges, and gives any maximum of the density on a bond between two like atoms of a non-metal or metalloid to those atoms.", "Electrons between the atoms, as in an electride, count as an atom's unless the density has a maximum there."], "values": {"mean_charges_e": {"Sr": 1.36, "Pd": -0.79, "Zn": 0.14, "Si": -0.36}, "mean_basin_volumes_Å3": {"Sr": 17.4, "Pd": 21.0, "Zn": 15.1, "Si": 19.5}}, "structure": {"cell": {"a": 4.242, "c": 10.266}, "sites": [["Sr", "2a", 0, 0, 0], ["Pd", "2c", 0, 0.5, 0.25], ["Zn", "2d", 0, 0.5, 0.75], ["Si", "4e", 0, 0, 0.3819]], "relaxed_in": "r²SCAN", "starting_structure": "a calculated one from the Open Quantum Materials Database"}, "ground_state": {"method": "r²SCAN", "program": "our DFT code", "energy_above_hull_meV_per_atom": 0, "magnetic_order": "none"}, "run_times": {"this_property": ["Our DFT code, r²SCAN single point with Bader charges (5 atoms, 972 k-points): 17 s on 4 vCPUs (AMD EPYC)."]}}